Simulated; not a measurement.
{"step": "Ir(acac)(CO)2* → Ir(acac)(CO)* + CO*", "covered_by": "acac*, 4 in the cell, or 2.5 a nm²", "abbreviations": {"acac": "acetylacetonate, C5H7O2"}, "face": "Ir(111)", "about": "Part of a network of reactions for the thermal atomic layer deposition of Ir on itself. The slab was cut from the crystal at rev-vdW-DF2's lattice (a = 3.859 Å), and is 11.1 Å thick, with its lowest 67% of atoms held. In rev-vdW-DF2's tests of this slab with Cl, CO and an adatom, a finer k-mesh than the energies' moved an energy of adsorption by up to 0.02 eV (1.0%), a wider cell (where the site was the same) by 0.05 eV (2.3%), and more held layers by 0.06 eV (2.9%), where the percentages are of those energies' mean size.", "method": "Plane-wave PAW DFT in our DFT code. rev-vdW-DF2 made the structures and vibrations, from starts that learned potentials proposed, and r²SCAN+rVV10, optB88-vdW and RPBE are single points on those structures. optB88-vdW is close kin to rev-vdW-DF2, so their agreement shows little. RPBE has no dispersion, so it binds large fragments too weakly, to the slab and to each other. A star marks what is adsorbed. Energies are electronic, with no zero-point energy unless they say so. PET-MAD ran with D3 dispersion. The slab is Ir150, with its lowest 100 atoms held, in a cell of 1.61 nm² by 32.5 Å, with a dipole correction. Its k-mesh is 2×2 shifted for structures and 3×3 shifted for energies, which are extrapolated from a Gaussian smearing of 0.2 eV. Each energy had a search for lower electronic states. rev-vdW-DF2's also tested for a magnet, and the other methods have spin only where it found one. In a bond or a structure the slab's atoms are marked (s) and the layer's (l), and z is from the slab's highest atom under the layer alone. Atoms count as bonded within 1.22 times the sum of their covalent radii plus 0.1 Å, and hollows of different stacking aren't told apart. Wavenumbers are with the slab held still, so by the reduced mass the stretch of a bond to one of its atoms is too low, by up to about half where that atom is much the lighter. The layer is held still too, so the stretch of a heavy atom's bond to one of its light atoms can be several times too low. The layer's copies are spectators, and whatever the equation names is added to them. Every structure has that same count, which stay whole on the slab but are arranged anew, and its energy is taken against the layer alone, as its own search arranged it, which needn't be the lowest way. What is added can squeeze the spectators into the rest of a small cell, which can cost more than on a wide face at this coverage. Only a metal atom that is added, bare or in a complex, may bond to spectators, and not if one of its ligands is their like. Any other bond to one counts as another species, and so as another step. Whether such a layer would form, or last at a process's temperature, isn't tested here. Each reactant and product is at its lowest found, in a cell of its own with the whole layer. But Ir(acac)(CO)2* was sought by landing the free molecule, so a lower form may lie behind a barrier. A path may pass through such a form, and the values still count from the given one.", "the_layer_alone_in_rev-vdW-DF2": {"copies_by_their_bonds": {"C to 1 Ir (×2); O to 1 Ir (×2)": 3, "C to 1 Ir; O to 1 Ir (×2)": 1}}, "search": "The learned potential PET-MAD began 18 scans and 40 guesses with the bonds half made, tried tops in 112 further arrangements of the spectators, and refined the lowest. DFT tried 3 of its lowest paths, and a lower one may exist. Moves between sites, of the spectators too, are taken to be faster than the step.", "known_errors": ["Against 15 barriers of small molecules on Ru, Rh, Ir and NiAl, derived from measurements (three are those of functionals that match molecular beams, one of them RPBE), the mean absolute error was 0.41 eV (46% of the mean size) in rev-vdW-DF2, 0.50 (55%) in r²SCAN+rVV10, 0.35 (39%) in optB88-vdW and 0.16 (18%) in RPBE. On average rev-vdW-DF2 put the 7 from the gas 0.56 eV (77%) too low, the 5 splittings on the surface 0.29 eV (31%) too low and the 3 recombinations 0.28 eV (22%) too high. In rev-vdW-DF2, 29 differences between them of over 0.2 eV (0.87 on average) were 58% off, and 86% had the right sign. So rev-vdW-DF2 missed our pass mark (0.2 eV and 25%, with differences under 50% off and 85% right in sign). RPBE met it. Trends between faces are barely tested. No measured case had a halogen, a precursor or a large ligand, or was on Mo or a silicide.", "In all 26 whole reactions that were checked against tabulated enthalpies (of metal halides, carbonyls and RuO₄), all four methods put the way from the gaseous precursor to the film too far uphill, by a mean 1.6 to 1.9 eV a molecule (47% to 57% of the mean size). Their spread doesn't show this error, and how it's shared among the steps is unknown.", "That check is of clean faces. Among spectators only two values were checked, water's binding among O on Ru and CO's barrier to burning among O on Rh (with 0.44 of a layer, against the measured 0.5), and the mean absolute error was 0.18 eV (20% of the mean size) in rev-vdW-DF2, 0.33 (37%) in r²SCAN+rVV10, 0.18 (21%) in optB88-vdW and 0.27 (30%) in RPBE. These are too few for a pass.", "A lower arrangement may exist. A fragment that is no step's reactant has seldom had such a start.", "Of 161 random states and tops on covered faces, a search twice as long from another seed found one lower by over 0.1 eV for 29 (18%), by 1.12 eV at most, and only a higher one for 25. It found one for 1 of the 2 that had none.", "In 14 random cases with no spin in the narrower cells, VASP's r²SCAN+rVV10 gave the saddles' heights over their two ends within 0.008 eV of this program's on average (1.0% of their mean size), and 0.04 eV at worst."], "outcome": "The top is a saddle that was converged on DFT's forces, with a negative curvature along its mode. DFT relaxations from its two sides gave the structures before and after it. Those could stop at 0.05 eV/Å, so either may be a shelf and no true minimum.", "top_above_the_reactants_eV": {"clean": {"rev-vdW-DF2": 0.42, "r²SCAN+rVV10": 0.35, "optB88-vdW": 0.45, "RPBE": 0.79}}, "top_above_the_free_molecule_eV": {"covered": {"rev-vdW-DF2": -1.32, "r²SCAN+rVV10": -1.94, "optB88-vdW": -1.47, "RPBE": 1.46, "range": "3.40 eV, 220% of their mean size (0.62 eV without RPBE)", "signs": "differ, but only by RPBE's"}, "clean": {"rev-vdW-DF2": -2.57, "r²SCAN+rVV10": -3.22, "optB88-vdW": -2.55, "RPBE": -0.18}}, "rise_of_the_top_from_the_clean_face_eV": {"rev-vdW-DF2": 1.25, "r²SCAN+rVV10": 1.28, "optB88-vdW": 1.08, "RPBE": 1.64, "range": "0.56 eV, 43% of their mean size (0.20 eV without RPBE)", "signs": "agree"}, "entrance": {"about": "A rough estimate of what it costs to get through the layer. PET-MAD pressed the molecule through the layer onto the slab and lifted it off in several ways, and DFT relaxed only the highest point of the lowest one or two, with the height of its centre held and springs that keep its bonds from stretching far, which can raise it. A point whose layer then moved by over 0.8 Å is passed over, so the easiest way in may be lower. It lay 2.8 Å from the slab. That is no saddle, it includes any rearranging of the layer, and the factor has no entropy. In rev-vdW-DF2 it takes 1.0 eV/Å to hold it there, so it's on a steep slope, and the top lies elsewhere. The layer moved by up to 0.5 Å in that relaxation, so a point further in may lie higher.", "above_the_free_molecule_eV": {"rev-vdW-DF2": 0.91, "r²SCAN+rVV10": 0.47, "optB88-vdW": 0.76, "RPBE": 4.06, "range": "3.59 eV, 232% of their mean size (0.44 eV without RPBE)", "signs": "agree"}, "°C": [200, 300, 400], "log10_Boltzmann_factor": {"rev-vdW-DF2": [-9.7, -8.0, -6.8], "r²SCAN+rVV10": [-5.0, -4.1, -3.5], "optB88-vdW": [-8.1, -6.7, -5.7], "RPBE": [-43.2, -35.7, -30.4], "range": [38.2, 31.6, 26.9], "range_without_RPBE": [4.7, 3.9, 3.3]}}, "rates": {"about": "By transition-state theory, at kT/h over the highest in free energy of the top and the two sides, with no tunnelling, diffusion or count of equivalent paths. Where two fragments meet, a constant is per site, and is to be multiplied by both coverages. The adsorbate's atoms vibrate harmonically on a rigid slab, with imaginary modes and those under 50 cm⁻¹ raised to that, which understates the entropy of what is loosely bound. They leave out the layer's own vibrations and the entropy of its arrangements. The products apart have no energy here, so no rise to them is counted.", "°C": [200, 300, 400], "from_the_gas": {"about": "Of an ideal gas that is trapped at every collision, and then either leaves or takes this step, on 15 sites a nm². It assumes a free way to where the path begins, which may be a ready hole in the layer, so the real chance may be orders of magnitude lower, as by the entrance's factor.", "collisions_per_site_and_s_at_10_Pa": [4300.0, 3900.0, 3600.0], "log10_chance_per_collision_if_the_way_in_is_free": {"rev-vdW-DF2": [0.0, 0.0, 0.0], "r²SCAN+rVV10": [0.0, 0.0, 0.0], "optB88-vdW": [0.0, 0.0, 0.0], "RPBE": [-23.3, -20.3, -18.2], "range": [23.3, 20.3, 18.2], "range_without_RPBE": [0.0, 0.0, 0.0]}}}, "in_rev-vdW-DF2": {"apart": {"Ir(acac)(CO)2*": "Ir to 3 Ir; C to 1 Ir (×2)"}, "along_the_path": {"before": {"eV_against_the_top_on_the_structures_mesh": -0.23, "parting_Ir1–C16_Å": 2.05, "bonded": "Ir to 3 Ir; C to 1 Ir (×2)"}, "top": {"eV_against_the_top_on_the_structures_mesh": 0.0, "parting_Ir1–C16_Å": 2.65, "bonded": "Ir to 3 Ir; C to 1 Ir (×2)"}, "after": {"eV_against_the_top_on_the_structures_mesh": -0.53, "parting_Ir1–C16_Å": 3.4, "bonded": "Ir to 3 Ir; C to 3 Ir; C to 1 Ir"}}, "at_the_top": {"bonds_to_the_slab_Å": {"Ir1–Ir(s)": [2.58, 2.7, 2.73], "C16–Ir(s)": [1.86], "C18–Ir(s)": [1.99]}, "own_bonds_Å": {"C2–C6": 1.51, "Ir1–O7": 2.08, "C6–O7": 1.29, "C6–C8": 1.4, "C8–C10": 1.4, "C10–C11": 1.5, "Ir1–O15": 2.03, "C10–O15": 1.28, "C16–O17": 1.17, "Ir1–C18": 1.98, "C18–O19": 1.19}, "bader_charge_e": -0.46, "bader_charges_e": {"Ir1": 0.64, "C2": 0.02, "C6": 0.73, "O7": -1.07, "C8": -0.06, "C10": 0.74, "C11": 0.01, "O15": -1.07, "C16": 0.9, "O17": -1.13, "C18": 0.78, "O19": -1.11}, "work_function_eV": {"the_layer_alone": 3.68, "with_it": 3.24}, "wavenumbers_cm-1": "152i 58 61 74 74 84 97 110 114 141 159 163 172 206 222 235 256 266 267 409 417 432 456 478 493 525 540 586 636 673 767 919 935 994 1005 1008 1014 1172 1263 1343 1345 1379 1409 1421 1423 1439 1508 1521 1739 1877 2935 2952 2995 3011 3042 3045 3099", "to_the_nearest_spectators_Å": ["H3–H(l) 2.28", "O19–H(l) 2.31", "C18–O(l) 2.80"], "structure_Å": "Ir1 0.00 0.00 2.16; C2 1.76 -0.60 6.10; H3 2.69 -1.10 5.82; H4 1.95 0.06 6.96; H5 1.05 -1.38 6.41; C6 1.18 0.16 4.93; O7 1.09 -0.53 3.85; C8 0.75 1.47 5.12; H9 0.88 1.91 6.11; C10 0.10 2.25 4.15; C11 -0.41 3.63 4.48; H12 -1.36 3.53 5.03; H13 -0.63 4.18 3.55; H14 0.30 4.18 5.11; O15 -0.15 1.86 2.95; C16 -2.47 0.88 1.83; O17 -2.98 1.06 2.87; C18 -0.55 -1.90 2.11; O19 -0.92 -2.61 2.99; Ir(s) -1.70 0.62 0.15; Ir(s) -0.28 -1.80 0.14; Ir(s) 1.08 0.59 -0.11; H(l) 4.17 0.13 4.59; H(l) -1.47 -4.52 4.18; O(l) 1.22 -4.07 2.02"}}, "notes": ["In RPBE the reactant lies above the free molecule at this structure, so barriers and rates from that state mean little there."], "run_times": ["a search for a fragment's layers with the learned potential PET-MAD (276 atoms): 7,503 s on 16 vCPUs (AMD EPYC).", "anneals by molecular dynamics, and relaxations with a learned potential, and not DFT (206 atoms): 128 s on one shared H100.", "relaxations with a learned potential, and not DFT (206 atoms): 2 s on one shared H100.", "rev-vdW-DF2 relaxation of a slab in our DFT code, 4 runs (206 atoms): 404 to 790 s each on 16 vCPUs (AMD EPYC, Intel Xeon).", "rev-vdW-DF2 single point on a slab in our DFT code, with a search for lower electronic states (206 atoms): 958 s on 32 vCPUs (AMD EPYC).", "a search for a fragment's poses with the learned potential PET-MAD (169 atoms): 3,458 s on 16 vCPUs (AMD EPYC).", "a search for a step's saddles with the learned potential PET-MAD, 2 runs (169 to 225 atoms): 2,086 to 8,211 s each on 16 vCPUs (AMD EPYC, Intel Xeon).", "a search for a fragment's poses among spectators with the learned potential PET-MAD (225 atoms): 4,028 s on 16 vCPUs (Intel Xeon).", "rev-vdW-DF2 search for a saddle and its ends in our DFT code, with the learned potential PET-MAD choosing the steps (225 atoms): 5,225 s on 16 vCPUs (AMD EPYC).", "r²SCAN+rVV10 single point on a slab in our DFT code, with a search for lower electronic states, 2 runs (206 to 225 atoms): 418 to 953 s each on 32 vCPUs (AMD EPYC, Intel Xeon).", "optB88-vdW single point on a slab in our DFT code, with a search for lower electronic states, 2 runs (206 to 225 atoms): 156 to 199 s each on 32 vCPUs (AMD EPYC).", "RPBE single point on a slab in our DFT code, with a search for lower electronic states, 2 runs (206 to 225 atoms): 145 to 273 s each on 32 vCPUs (AMD EPYC, Intel Xeon).", "rev-vdW-DF2 single point on a slab in our DFT code, with a search for lower electronic states (206 atoms): 108 s on 16 vCPUs (AMD EPYC).", "a run of our DFT code that needed more memory (225 atoms): 1,099 s on 32 vCPUs (AMD EPYC).", "rev-vdW-DF2 single point on a slab in our DFT code, with a search for lower electronic states (225 atoms): 1,207 s on 60 vCPUs (AMD EPYC).", "rev-vdW-DF2 force constants of an adsorbate by finite differences in our DFT code, 4 runs (225 atoms): 2,166 to 4,096 s each on 16 vCPUs (AMD EPYC, Intel Xeon)."]}